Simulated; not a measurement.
{"formula": "La4PtAl", "space_group": "P2_1/m", "property": "plasma frequency and Fermi velocity", "method": {"name": "r²SCAN", "program": "The DFT code and BoltzTraP2 26.3.1", "known_error": "In our tests on 28 metals, its plasma frequencies missed the measured ones by 13% in the median and were mostly too high, most of all in the magnets Fe and FeSn, at 1.7 and 2.6 times the measured."}, "notes": ["BoltzTraP2 interpolated the bands from 3437 irreducible k-points. The sums over the Fermi surface are at 300 K, without spin–orbit coupling. The plasma frequency is Drude's, unscreened. All electrons are taken to have one mean free path λ, which isn't calculated. Correlations that make electrons heavier are left out."], "structure": {"cell": {"a": 5.546, "b": 7.376, "c": 8.788, "beta": 98.73}, "sites": [["La", "2e", 0.1679, 0.25, 0.0485], ["La", "2e", 0.7843, 0.25, 0.6207], ["La", "4f", 0.3258, 0.5225, 0.734], ["Pt", "2e", 0.6634, 0.25, 0.9399], ["Al", "2e", 0.2337, 0.25, 0.4183]], "relaxed_in": "r²SCAN", "starting_structure": "a calculated one from the Alexandria database"}, "values": {"plasma_frequency_eV": 2.54, "rms_fermi_velocity_1e5_m_per_s": 2.67, "resistivity_times_mean_free_path_1e-16_ohm_m2": 22.0, "lowest_plasma_frequency_eV": 2.37, "highest_plasma_frequency_eV": 2.76, "resistivity_times_mean_free_path_along_best_axis_1e-16_ohm_m2": 19.5, "resistivity_times_mean_free_path_along_worst_axis_1e-16_ohm_m2": 24.4}, "ground_state": {"method": "r²SCAN", "program": "dft", "energy_above_hull_meV_per_atom": 78, "magnetic_order": "none"}, "notes_on_the_results": {"notes": ["The plasma frequency is 2.76 eV at 5° from the normal to the bc plane, 2.47 at 5° from c and 2.37 along b, with a root mean square of 2.54. On their own k-mesh, these sums have 1.02 states per eV and atom at the Fermi level.", "The resistivity times λ is 19.5 × 10⁻¹⁶ Ω m² at 7° from the normal to the bc plane, 22.8 at 7° from c and 24.4 along b, with a harmonic mean of 22.0."]}, "run_times": {"this_property": ["r²SCAN single point with band energies, 11 runs (12 atoms, 126 k-points): from 18 s (bands at 73 k-points) to 98 s (bands at 1,146 k-points) on 16 vCPUs, summing to 9.2 min.", "BoltzTraP2, band interpolation and Boltzmann transport, 4 runs (12 atoms): from 3 s (9 bands, 73 irreducible k-points) to 7 s (10 bands, 1,240 irreducible k-points) on 4 vCPUs (AMD EPYC), summing to 18 s.", "BoltzTraP2, band interpolation and Boltzmann transport (12 atoms, 10 bands, 3,437 irreducible k-points): 42 s on 32 vCPUs (AMD EPYC).", "Together these used 2.8 vCPU-hours."]}}